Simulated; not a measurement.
{"formula": "Zr2Ni5Ir", "space_group": "Pbam", "property": "relaxed structure and formation energy", "method": {"name": "r²SCAN", "program": "dft", "known_error": "On alloys and other crystals with few anions or none in our tests, it missed measured formation enthalpies by 0.05 eV per atom and volumes by 1.5% on average. Its competing phases and elements may have used any of our builds. Put on one zero, their energies agreed within 0.13 meV per atom in nine of ten, but about one magnetic run in fifty ended in another state."}, "notes": ["A learned potential took the relaxation's first steps, and DFT finished it. No distortion of lower symmetry was looked for, except any that an order of spins or orbitals brings, so the crystal may be unstable against one.", "The values with spin–orbit coupling rest on a further run, with no atom moved. All the others leave it out.", "The hull is built from a list of measured and predicted phases of these elements, in the same method. Most of those were relaxed by a learned potential and then loosely by DFT, which in a few left the potential's cell as it was.", "In our tests the cohesive energies of 22 transition metals missed by 0.4 eV per atom on average, and a compound carries its elements' errors in proportion.", "The states at the Fermi level are averaged over about 0.1 eV.", "A label such as Ni1 counts that element's sites, in the structure's order.", "The formation energy is relative to ω-Zr (lower in r²SCAN than its usual form), ferromagnetic fcc Ni and fcc Ir.", "Our list of phases has no other structure of this formula, so none was compared."], "values": {"formation_energy_eV_per_atom": -0.488, "energy_above_hull_meV_per_atom": 13, "cohesive_energy_eV_per_atom": 5.71, "band_gap_eV": 0.0, "states_at_fermi_level_per_eV_per_atom": 0.5, "unenhanced_sommerfeld_coefficient_mJ_per_K2_per_mol_of_atoms": 1.19, "density_g_per_cm3": 10.4, "volume_Å3_per_atom": 13.33, "magnetic_order": "none", "formation_energy_with_spin_orbit_eV_per_atom": -0.485, "band_gap_with_spin_orbit_eV": 0.0, "states_at_fermi_level_with_spin_orbit_per_eV_per_atom": 0.5, "dimensions_of_bonding": 3, "is_polar": false, "nearest_neighbours_Å": {"Zr–Ni": 2.62, "Ni–Ni": 2.64, "Ni–Ir": 2.66}, "neighbours": {"Zr": "10 Ni at 2.62 to 2.70 Å and 2 Ir at 2.68 Å [cuboctahedron]", "Ni1": "6 Ni (2 at 2.65 and 4 at 2.67 Å), 4 Zr at 2.66 Å and 2 Ir at 2.66 Å [cuboctahedron]", "Ni2": "4 Zr (1 at 2.62, 1 at 2.63 and 2 at 2.70 Å), 6 Ni (2 at 2.64, 2 at 2.66 and 2 at 2.67 Å) and 2 Ir at 2.68 Å [cuboctahedron]", "Ni3": "4 Zr (2 at 2.64 and 2 at 2.67 Å), 7 Ni (2 at 2.64, 1 at 2.65 and 4 at 2.66 Å) and 1 Ir at 2.67 Å [cuboctahedron]", "Ir": "8 Ni (2 at 2.66, 2 at 2.67 and 4 at 2.68 Å) and 4 Zr at 2.68 Å [cuboctahedron]"}, "shortest_distances_of_other_pairs_Å": {"Zr–Zr": 3.74, "Ir–Ir": 3.76}, "lowest_mixture_of_other_formulas": [{"formula": "ZrNi3", "space_group": "P6_3/mmc", "share_of_atoms": 0.833, "formation_energy_eV_per_atom": -0.441, "structure_is_from": "the Materials Project"}, {"formula": "ZrIr3", "space_group": "Pm-3m", "share_of_atoms": 0.167, "formation_energy_eV_per_atom": -0.802, "structure_is_from": "the Materials Project"}], "energy_above_that_mixture_meV_per_atom": 13}, "structure": {"cell": {"a": 5.326, "b": 10.64, "c": 3.764}, "sites": [["Zr", "4g", 0.2541, 0.3733, 0], ["Ni", "2b", 0, 0, 0.5], ["Ni", "4g", 0.2481, 0.1267, 0], ["Ni", "4h", 0, 0.7511, 0.5], ["Ir", "2d", 0, 0.5, 0.5]], "relaxed_in": "r²SCAN", "before_relaxation": {"source": "a guess, made by putting other elements into a known structure and scaling its cell", "space_group": "Pbam", "cell": {"a": 5.338, "b": 10.66, "c": 3.74}, "sites": [["Zr", "4g", 0.2496, 0.3736, 0], ["Ni", "2b", 0, 0, 0.5], ["Ni", "4g", 0.2418, 0.1283, 0], ["Ni", "4h", 0.0071, 0.752, 0.5], ["Ir", "2d", 0, 0.5, 0.5]]}}, "notes_on_the_results": {"notes": ["No lower state came from starting with parallel spins. The first, coarse run had moments, which died in the relaxation."]}, "run_times": {"relaxation_and_ground_state": ["The learned potential PET-OMat, first guess at the structure, which DFT may not use (16 atoms): 9 s on 4 vCPUs (AMD EPYC).", "r²SCAN single point, 2 runs (16 atoms): 27 s (160 k-points, light settings) and 47 s (48 k-points, spin-polarised) on 4 vCPUs (Intel Xeon).", "r²SCAN single point, 3 runs (16 atoms): from 9 s (160 k-points, spin-polarised, light settings) to 19 s (420 k-points) on 16 vCPUs, summing to 45 s.", "r²SCAN relaxation, 2 runs (16 atoms, 180 k-points, spin-polarised, 5 steps): 69 to 70 s each on 16 vCPUs (Intel Xeon).", "r²SCAN single point with band energies (16 atoms, 216 k-points, bands at 202 k-points): 38 s on 16 vCPUs (Intel Xeon).", "r²SCAN single point with density of states (16 atoms, 96 k-points, 768-point k-mesh for the density of states): 21 s on 16 vCPUs (Intel Xeon).", "r²SCAN+SOC single point with density of states (16 atoms, 96 k-points, 768-point k-mesh for the density of states): 76 s on 16 vCPUs (Intel Xeon).", "Together these used 91 vCPU-minutes."]}}